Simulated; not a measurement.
{"series": "The ions of BH₃₋ₙ(SMe)ₙ, in the gas", "what_changes": "the number of H ligands that SMe replaces, n", "about": "These values are gathered from the members' own records, and the series may have further members that aren't given here. A pair of members is compared in the methods that have both. The methods disagree on it if two put it in opposite orders, each by more than any stated margin, and it's otherwise too close to tell if one is within that margin. Signs are counted likewise. A percentage is null where the mean size is within the margin. Agreement between methods doesn't show that they're right.", "quantities": [{"quantity": "the vertical ionisation energy, in eV", "methods_and_checks": ["Single points in PySCF, in a triple-zeta basis with diffuse functions (quadruple zeta for CCSD(T)), on ωB97X-D3(BJ) structures, with a shared spin–orbit shift and, unless the value is vertical, zero-point energy. A member may never have been made. The check that follows covers only the members that are marked as within it. On 58 measured vertical ionisation energies of main-group molecules (all closed-shell, and mostly halides, hydrides and organics), ωB97M-V is off by a mean of 0.14 eV (1.3%), which passes the limit of 3% that was set beforehand, as do its trends."], "members": [{"member": "BH3", "note": "It's within the check.", "ωB97M-V": 13.18, "PBE0-D3(BJ)": 13.02, "r²SCAN-D4": 12.94, "B2GP-PLYP-D3(BJ)": 13.15, "CCSD(T)": 13.29}, {"member": "BH2(SMe)", "ωB97M-V": 10.13, "PBE0-D3(BJ)": 10.07, "r²SCAN-D4": 10.06, "B2GP-PLYP-D3(BJ)": 10.1, "CCSD(T)": 10.22}, {"member": "B(SMe)3", "ωB97M-V": 8.79, "PBE0-D3(BJ)": 8.53, "r²SCAN-D4": 8.4, "B2GP-PLYP-D3(BJ)": 8.69, "CCSD(T)": 8.85}], "agreement": {"margin": 0.05, "all methods": {"on_each_member's_sign": {"agree": 3, "disagree": 0}, "on_each_pair's_order": {"agree": 3, "disagree": 0}}, "PBE0-D3(BJ) against ωB97M-V": {"on_each_member's_sign": {"agree": 3, "disagree": 0}, "on_each_pair's_order": {"agree": 3, "disagree": 0}, "mean_difference": -0.16, "mean_absolute_difference_as_percent_of_the_mean_size": 1.5, "mean_absolute_difference_in_changes_between_members_as_percent_of_their_mean_size": 4.6}, "r²SCAN-D4 against ωB97M-V": {"on_each_member's_sign": {"agree": 3, "disagree": 0}, "on_each_pair's_order": {"agree": 3, "disagree": 0}, "mean_difference": -0.233, "mean_absolute_difference_as_percent_of_the_mean_size": 2.2, "mean_absolute_difference_in_changes_between_members_as_percent_of_their_mean_size": 7.3}, "B2GP-PLYP-D3(BJ) against ωB97M-V": {"on_each_member's_sign": {"agree": 3, "disagree": 0}, "on_each_pair's_order": {"agree": 3, "disagree": 0}, "mean_difference": -0.0533, "mean_absolute_difference_as_percent_of_the_mean_size": 0.5, "mean_absolute_difference_in_changes_between_members_as_percent_of_their_mean_size": 1.6}, "CCSD(T) against ωB97M-V": {"on_each_member's_sign": {"agree": 3, "disagree": 0}, "on_each_pair's_order": {"agree": 3, "disagree": 0}, "mean_difference": 0.0867, "mean_absolute_difference_as_percent_of_the_mean_size": 0.8, "mean_absolute_difference_in_changes_between_members_as_percent_of_their_mean_size": 1.1}}}, {"quantity": "the adiabatic ionisation energy, in eV", "methods_and_checks": ["Single points in PySCF, in a triple-zeta basis with diffuse functions (quadruple zeta for CCSD(T)), on ωB97X-D3(BJ) structures, with a shared spin–orbit shift and, unless the value is vertical, zero-point energy. A member may never have been made. Each ion has the lowest form that any start reached. Other isomers weren't searched for, and may lie lower. The check that follows covers only the members that are marked as within it. On 34 measured adiabatic ionisation energies of main-group molecules (mostly small hydrides, halides and alkyls, and none of Ga, In, Sn or Zn), ωB97M-V is off by a mean of 0.16 eV (1.6%), which passes the limit of 3% that was set beforehand, as do its trends."], "members": [{"member": "BH3", "note": "It's within the check.", "ωB97M-V": 11.87, "PBE0-D3(BJ)": 11.75, "r²SCAN-D4": 11.71, "B2GP-PLYP-D3(BJ)": 11.86, "CCSD(T)": 11.98}, {"member": "BH2(SMe)", "ωB97M-V": 9.68, "PBE0-D3(BJ)": 9.59, "r²SCAN-D4": 9.55, "B2GP-PLYP-D3(BJ)": 9.62, "CCSD(T)": 9.75}, {"member": "B(SMe)3", "ωB97M-V": 8.67, "PBE0-D3(BJ)": 8.42, "r²SCAN-D4": 8.29, "B2GP-PLYP-D3(BJ)": 8.6, "CCSD(T)": 8.73}], "agreement": {"margin": 0.05, "all methods": {"on_each_member's_sign": {"agree": 3, "disagree": 0}, "on_each_pair's_order": {"agree": 3, "disagree": 0}}, "PBE0-D3(BJ) against ωB97M-V": {"on_each_member's_sign": {"agree": 3, "disagree": 0}, "on_each_pair's_order": {"agree": 3, "disagree": 0}, "mean_difference": -0.153, "mean_absolute_difference_as_percent_of_the_mean_size": 1.5, "mean_absolute_difference_in_changes_between_members_as_percent_of_their_mean_size": 5.0}, "r²SCAN-D4 against ωB97M-V": {"on_each_member's_sign": {"agree": 3, "disagree": 0}, "on_each_pair's_order": {"agree": 3, "disagree": 0}, "mean_difference": -0.223, "mean_absolute_difference_as_percent_of_the_mean_size": 2.2, "mean_absolute_difference_in_changes_between_members_as_percent_of_their_mean_size": 7.8}, "B2GP-PLYP-D3(BJ) against ωB97M-V": {"on_each_member's_sign": {"agree": 3, "disagree": 0}, "on_each_pair's_order": {"agree": 3, "disagree": 0}, "mean_difference": -0.0467, "mean_absolute_difference_as_percent_of_the_mean_size": 0.5, "mean_absolute_difference_in_changes_between_members_as_percent_of_their_mean_size": 1.9}, "CCSD(T) against ωB97M-V": {"on_each_member's_sign": {"agree": 3, "disagree": 0}, "on_each_pair's_order": {"agree": 3, "disagree": 0}, "mean_difference": 0.08, "mean_absolute_difference_as_percent_of_the_mean_size": 0.8, "mean_absolute_difference_in_changes_between_members_as_percent_of_their_mean_size": 1.6}}}, {"quantity": "the peak of the total cross section for ionisation by electrons, in Å²", "methods_and_checks": ["The binary-encounter-Bethe (BEB) model, on PySCF's Hartree–Fock orbitals with its threshold moved to DFT's ionisation energy, or on G₀W₀'s levels from ωB97X-D3(BJ). Both have core potentials beyond Ne. On 13 measured peak cross sections of main-group molecules (etchants, CO2 and halides of Si, Ga, Ge and Sn), BEB on Hartree–Fock's levels is off by a mean of 1.54 Å² (20.6%), and it misses the limits that were set beforehand (20% in values, 50% in their differences, and 85% of those with the right sign). On those 13, BEB on G₀W₀'s levels is off by 22.7%, and misses the limits too. On 7 more (alcohols, oxides of nitrogen and C2H2), which are too few to judge, the two are off by 12.5% and 20.6%, or 16.1% and 19.5% with a rough value for SiMe4."], "members": [{"member": "BH3", "BEB on Hartree–Fock's levels": 3.24, "BEB on G₀W₀'s levels": 3.23}, {"member": "BH2(SMe)", "BEB on Hartree–Fock's levels": 8.95, "BEB on G₀W₀'s levels": 9.68}, {"member": "B(SMe)3", "BEB on Hartree–Fock's levels": 21.5, "BEB on G₀W₀'s levels": 23.7}], "agreement": {"BEB on G₀W₀'s levels against BEB on Hartree–Fock's levels": {"on_each_member's_sign": {"agree": 3, "disagree": 0}, "on_each_pair's_order": {"agree": 3, "disagree": 0}, "mean_difference": 0.973, "mean_absolute_difference_as_percent_of_the_mean_size": 8.7, "mean_absolute_difference_in_changes_between_members_as_percent_of_their_mean_size": 12.1}}}, {"quantity": "the mean static electronic polarisability, in Å³", "methods_and_checks": ["ωB97M-V without its VV10 term, in PySCF, with all electrons in x2c-TZVPPall and diffuse functions. The polarisability is the electronic part alone, from the dipole in small static fields. The check that follows covers only the members that are marked as within it. On 16 measured polarisabilities (of hydrides, halides, three metallocenes and OsO4), ωB97M-V is off by a mean of 0.31 Å³ (3.6%), which passes the limit of 6% that was set beforehand, as do its trends."], "members": [{"member": "BH3", "ωB97M-V": 2.6}, {"member": "BH2(SMe)", "ωB97M-V": 7.57}, {"member": "B(SMe)3", "ωB97M-V": 17.5}]}]}